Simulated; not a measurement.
{"material": "amorphous Sn₄₁Zn₄₀Al₁₉ oxide", "family": "amorphous oxide semiconductors", "design": {"base": "Sn", "second": "Zn", "second_percent": 40, "third": "Al", "third_percent": 19, "fourth": null, "fourth_percent": 0}, "nominal_atomic_percent": {"Al": 7.58, "O": 60.08, "Sn": 16.37, "Zn": 15.97}, "method": "One cell of this glass, which learned potentials quenched from the melt and DFT then relaxed. One cell's values scatter about the glass's. Springs kept the hot anions from pairing. So fast a quench leaves more disorder than a real glass has, and the composition may really crystallise or unmix. VASP then calculated the cells in r²SCAN+rVV10 at one k-point, without spin. A cell counts as relaxed if no force is over 0.15 eV/Å. A learned potential proposes how the ions follow a strain or a field, and directions in which it slides are pinned. That can leave one cell's modulus a fifth too high. The moduli are Voigt's averages, an upper bound. Neighbours are counted within 1.32 times the cation's usual distance to its three nearest anions, and their means are over the cations. The mean bond length averages each kind of bond's median. The formation energy is from the elements' crystals and molecules, whose runs had their own cutoff and k-meshes, with no correction. The electrons' responses are plain r²SCAN's. ε∞ is from our DFT code, by perturbation theory on a 3×3×3 mesh, with the cells as VASP had relaxed them. The ions' part of κ is VASP's, with Born charges from a finite field at one k-point. The spectrum is VASP's, of independent electrons on a 3×3×3 mesh, with the empty bands raised by HSE06's shift. Tauc's line is fitted where α is 30,000 to 200,000 per cm, and no gap is given where it ends well below the cells' lowest transitions. The index is at 633 nm, from our DFT code's ε∞, with that spectrum's dispersion.", "check_against_measurements": {"summary": "Against measurements on dense films and bulk glasses of oxides and oxynitrides, this method's mean error, and its root-mean-square error in a change, were: density 1% low and 5% (45 cases); Young's modulus 18% low and 21% (29 cases); index 1% high and 3% (34 cases); dielectric constant κ 3% low and 37% (76 cases); Tauc gap 13% low and 23% (31 cases, and 1 with no value). Over amorphous materials of all sorts, they were 1% high and 2% for 50 bond lengths, and 1% high and 13% for 53 coordination numbers. No formation energy or thermal conductivity was compared. Those cases had ε∞ from VASP's finite field at one k-point, so the index and κ with our DFT code's ε∞ haven't been compared with measurements.", "properties": {"density": {"bar": "met", "least_change_taken_as_resolved": "12%"}, "Young's modulus": {"bar": "missed, with an error in a change of 21% (23% among films), against a bar of 11% and 64% for predicting no change", "least_change_taken_as_resolved": "26%"}, "refractive index": {"bar": "missed, with an error in a change of 4.1% among films, against a bar of 3.5% and 19% for predicting no change", "least_change_taken_as_resolved": "7%"}, "dielectric constant κ": {"bar": "missed, with an error in a change of 37% (45% among films), against a bar of 15% and 90% for predicting no change", "least_change_taken_as_resolved": "57%"}, "mean bond length": {"bar": "missed, with an error in a change of 2.7% among films, against a bar of 2% and 22% for predicting no change", "least_change_taken_as_resolved": "4%"}, "mean coordination number": {"bar": "missed, with an error in a change of 13% (15% among films), against a bar of 10% and 69% for predicting no change", "least_change_taken_as_resolved": "17%"}}}, "atoms_in_the_cell": {"Al": 6, "O": 59, "Sn": 17, "Zn": 16}, "density_g_per_cm3": 5.899, "youngs_modulus_gpa": 127.545, "mean_coordination": 5.128, "mean_bond_length_angstrom": 2.001, "formation_energy_ev_per_atom": -1.908, "static_dielectric_constant": 14.314, "refractive_index": 2.07, "bulk_modulus_gpa": 120.626, "shear_modulus_gpa": 48.175, "electronic_dielectric_constant": 4.095, "hse06_gap_between_levels_at_gamma_ev": 2.456, "failures": [], "structure_from_the_learned_potential": {"cubic_cell_side_angstrom": 10.564, "positions_angstrom": {"Al": [[4.438, 4.841, 4.66], [4.872, 5.284, 7.668], [7.293, 10.004, 7.473], [4.424, 6.238, 10.346], [7.443, 0.243, 2.675], [6.744, 2.366, 7.596]], "O": [[8.444, 4.966, 2.674], [5.438, 5.897, 1.338], [4.152, 3.155, 5.204], [2.802, 0.836, 6.019], [9.319, 1.292, 9.533], [1.814, 7.332, 5.654], [5.179, 0.288, 4.383], [7.756, 4.432, 0.202], [0.811, 4.994, 2.977], [8.918, 4.66, 8.399], [7.066, 9.742, 9.166], [10.37, 0.58, 5.248], [3.16, 2.25, 8.664], [6.047, 3.91, 7.364], [0.75, 2.703, 7.705], [6.121, 8.865, 6.816], [4.814, 4.626, 9.573], [3.955, 9.86, 8.038], [4.192, 0.785, 0.086], [10.31, 6.745, 0.759], [9.292, 3.727, 4.943], [8.301, 0.938, 1.308], [3.426, 1.581, 2.841], [8.488, 2.231, 7.034], [0.976, 10.313, 8.233], [7.787, 6.721, 5.81], [2.943, 3.595, 0.658], [5.702, 2.734, 1.577], [3.132, 4.646, 7.129], [0.297, 5.552, 6.501], [2.853, 6.359, 0.568], [5.985, 10.05, 1.919], [3.376, 5.843, 3.682], [6.557, 7.186, 3.569], [1.272, 7.739, 2.528], [4.051, 8.379, 2.386], [1.173, 5.06, 9.076], [7.268, 1.661, 3.731], [0.321, 1.599, 2.689], [6.31, 6.424, 8.324], [5.811, 4.191, 3.714], [7.848, 7.87, 1.221], [2.345, 9.887, 3.506], [6.424, 2.217, 9.375], [1.164, 7.627, 8.956], [9.729, 7.461, 4.099], [2.697, 9.429, 0.302], [1.443, 1.337, 10.474], [4.971, 5.893, 5.942], [1.443, 2.864, 4.988], [5.35, 7.841, 10.405], [8.934, 9.732, 6.95], [8.592, 9.655, 3.338], [9.008, 7.522, 8.832], [10.429, 3.384, 0.451], [6.254, 0.816, 6.931], [3.809, 6.695, 8.441], [10.468, 9.461, 0.842], [4.231, 8.496, 5.227]], "Sn": [[1.964, 6.31, 7.558], [5.921, 7.909, 1.83], [6.701, 4.474, 1.901], [5.225, 2.177, 3.709], [9.605, 8.214, 2.214], [4.538, 10.325, 6.156], [1.579, 0.981, 4.235], [1.529, 3.265, 9.817], [5.986, 7.479, 5.409], [1.527, 7.826, 0.485], [3.817, 10.365, 1.913], [2.643, 0.176, 9.279], [4.627, 2.729, 10.388], [9.876, 3.849, 6.831], [2.786, 7.87, 3.925], [10.265, 0.962, 0.839], [2.648, 2.78, 6.622]], "Zn": [[0.103, 3.346, 3.579], [10.307, 8.864, 8.326], [7.473, 7.999, 9.894], [0.585, 6.135, 4.598], [8.108, 6.431, 7.571], [8.731, 1.784, 4.976], [6.838, 4.711, 9.144], [7.364, 0.699, 10.221], [10.003, 4.969, 1.536], [5.02, 8.326, 8.555], [8.334, 5.971, 4.214], [9.465, 9.337, 5.086], [8.831, 3.124, 9.868], [10.116, 6.059, 9.469], [2.564, 5.063, 2.03], [10.121, 0.92, 7.616]]}}, "structure_relaxed_by_dft": {"cubic_cell_side_angstrom": 10.549, "positions_angstrom": {"Al": [[4.426, 4.838, 4.672], [4.866, 5.287, 7.658], [7.283, 10.0, 7.455], [4.396, 6.231, 10.325], [7.432, 0.252, 2.669], [6.74, 2.378, 7.576]], "O": [[8.439, 4.927, 2.667], [5.412, 5.882, 1.326], [4.148, 3.146, 5.207], [2.8, 0.834, 5.999], [9.304, 1.262, 9.51], [1.817, 7.342, 5.663], [5.177, 0.289, 4.364], [7.748, 4.426, 0.208], [0.807, 4.984, 2.971], [8.904, 4.655, 8.401], [7.026, 9.715, 9.141], [10.336, 0.581, 5.25], [3.175, 2.248, 8.637], [6.061, 3.931, 7.349], [0.756, 2.695, 7.7], [6.136, 8.864, 6.761], [4.81, 4.625, 9.544], [3.954, 9.832, 8.014], [4.203, 0.785, 0.074], [10.282, 6.733, 0.762], [9.247, 3.777, 4.947], [8.289, 0.954, 1.307], [3.42, 1.588, 2.832], [8.483, 2.233, 7.014], [0.998, 10.295, 8.201], [7.776, 6.673, 5.792], [2.952, 3.592, 0.656], [5.695, 2.733, 1.573], [3.127, 4.652, 7.1], [0.298, 5.551, 6.491], [2.829, 6.35, 0.569], [5.977, 10.052, 1.903], [3.361, 5.835, 3.691], [6.545, 7.163, 3.537], [1.258, 7.718, 2.543], [4.037, 8.378, 2.383], [1.183, 5.048, 9.055], [7.256, 1.672, 3.728], [0.311, 1.6, 2.69], [6.31, 6.448, 8.323], [5.794, 4.193, 3.717], [7.827, 7.857, 1.204], [2.32, 9.878, 3.491], [6.433, 2.221, 9.357], [1.172, 7.624, 8.955], [9.701, 7.435, 4.113], [2.68, 9.429, 0.312], [1.449, 1.327, 10.456], [4.969, 5.898, 5.94], [1.412, 2.866, 4.997], [5.316, 7.836, 10.396], [8.926, 9.713, 6.947], [8.572, 9.644, 3.338], [9.007, 7.517, 8.825], [10.415, 3.369, 0.443], [6.238, 0.83, 6.917], [3.804, 6.687, 8.434], [10.446, 9.44, 0.865], [4.23, 8.483, 5.208]], "Sn": [[1.962, 6.317, 7.546], [5.902, 7.902, 1.819], [6.685, 4.481, 1.903], [5.214, 2.178, 3.696], [9.564, 8.176, 2.226], [4.533, 10.301, 6.135], [1.559, 0.978, 4.237], [1.534, 3.257, 9.806], [5.997, 7.463, 5.371], [1.511, 7.826, 0.501], [3.814, 10.36, 1.9], [2.652, 0.171, 9.26], [4.635, 2.728, 10.358], [9.871, 3.847, 6.836], [2.776, 7.874, 3.921], [10.252, 0.953, 0.834], [2.64, 2.776, 6.613]], "Zn": [[0.079, 3.349, 3.574], [10.294, 8.865, 8.331], [7.444, 7.96, 9.861], [0.603, 6.134, 4.59], [8.119, 6.436, 7.552], [8.709, 1.786, 4.972], [6.848, 4.729, 9.134], [7.34, 0.679, 10.213], [9.988, 4.953, 1.519], [5.042, 8.312, 8.532], [8.39, 5.796, 4.294], [9.435, 9.29, 5.085], [8.802, 3.095, 9.861], [10.109, 6.045, 9.458], [2.566, 5.054, 2.035], [10.114, 0.905, 7.581]]}}, "run_times": ["r²SCAN response to a field in our DFT code, 4 runs (98 to 103 atoms): 24 to 31 s each on one H100."]}